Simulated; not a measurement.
{"material": "amorphous Hf₅₄Si₃₆Al₁₀ oxide", "family": "amorphous high-κ oxides", "design": {"base": "Hf", "second": "Al", "second_percent": 10, "third": "Si", "third_percent": 36, "fourth": null, "fourth_percent": 0, "nitrogen": 0}, "nominal_atomic_percent": {"Al": 3.39, "Hf": 18.31, "O": 66.1, "Si": 12.2}, "method": "One cell of this glass, which learned potentials quenched from the melt and DFT then relaxed. One cell's values scatter about the glass's. Springs kept the hot anions from pairing. So fast a quench leaves more disorder than a real glass has, and the composition may really crystallise or unmix. VASP then calculated the cells in r²SCAN+rVV10 at one k-point, without spin. A cell counts as relaxed if no force is over 0.15 eV/Å. A learned potential proposes how the ions follow a strain or a field, and directions in which it slides are pinned. That can leave one cell's modulus a fifth too high. The moduli are Voigt's averages, an upper bound. Neighbours are counted within 1.32 times the cation's usual distance to its three nearest anions, and their means are over the cations. The mean bond length averages each kind of bond's median. The formation energy is from the elements' crystals and molecules, whose runs had their own cutoff and k-meshes, with no correction. The electrons' responses are plain r²SCAN's. The spectrum is of independent electrons on a finer mesh, with the empty bands raised by HSE06's shift. Tauc's line is fitted where α is 30,000 to 200,000 per cm, and no gap is given where it ends well below the cells' lowest transitions. The index is at 633 nm, from ε∞ in a finite field, with that spectrum's dispersion.", "check_against_measurements": {"summary": "Against measurements on dense films and bulk glasses of oxides and oxynitrides, this method's mean error, and its root-mean-square error in a change, were: density 1% low and 5% (45 cases); Young's modulus 18% low and 21% (29 cases); index 1% high and 3% (34 cases); dielectric constant κ 3% low and 37% (76 cases); Tauc gap 13% low and 23% (31 cases, and 1 with no value). Over amorphous materials of all sorts, they were 1% high and 2% for 50 bond lengths, and 1% high and 13% for 53 coordination numbers. No formation energy or thermal conductivity was compared.", "properties": {"density": {"bar": "met", "least_change_taken_as_resolved": "12%"}, "Young's modulus": {"bar": "missed, with an error in a change of 21% (23% among films), against a bar of 11% and 64% for predicting no change", "least_change_taken_as_resolved": "26%"}, "refractive index": {"bar": "missed, with an error in a change of 4.1% among films, against a bar of 3.5% and 19% for predicting no change", "least_change_taken_as_resolved": "7%"}, "dielectric constant κ": {"bar": "missed, with an error in a change of 37% (45% among films), against a bar of 15% and 90% for predicting no change", "least_change_taken_as_resolved": "57%"}, "Tauc gap": {"bar": "missed, with an error in a change of 23%, against a bar of 9% and 39% for predicting no change", "least_change_taken_as_resolved": "26%"}, "mean bond length": {"bar": "missed, with an error in a change of 2.7% among films, against a bar of 2% and 22% for predicting no change", "least_change_taken_as_resolved": "4%"}, "mean coordination number": {"bar": "missed, with an error in a change of 13% (15% among films), against a bar of 10% and 69% for predicting no change", "least_change_taken_as_resolved": "17%"}}}, "atoms_in_the_cell": {"Al": 4, "Hf": 18, "O": 66, "Si": 12}, "density_g_per_cm3": 6.291, "youngs_modulus_gpa": 105.162, "mean_coordination": 5.265, "mean_bond_length_angstrom": 1.943, "formation_energy_ev_per_atom": -3.355, "static_dielectric_constant": 10.893, "refractive_index": 1.846, "tauc_gap_ev": 5.826, "bulk_modulus_gpa": 78.125, "shear_modulus_gpa": 41.219, "electronic_dielectric_constant": 3.333, "hse06_gap_between_levels_at_gamma_ev": 5.186, "failures": [], "structure_from_the_learned_potential": {"cubic_cell_side_angstrom": 10.759, "positions_angstrom": {"Al": [[9.521, 4.47, 7.903], [1.887, 2.558, 1.169], [1.467, 0.859, 7.408], [9.715, 4.443, 3.53]], "Hf": [[2.842, 7.877, 2.943], [6.823, 9.62, 3.077], [4.0, 2.338, 6.599], [1.953, 0.438, 4.397], [5.275, 6.665, 0.927], [0.323, 6.16, 0.662], [2.507, 8.103, 10.44], [6.674, 1.393, 10.502], [9.555, 2.705, 10.594], [3.908, 0.295, 1.263], [4.167, 2.793, 3.424], [9.416, 1.59, 5.801], [3.753, 5.664, 6.254], [6.158, 4.608, 8.723], [8.99, 10.678, 8.716], [7.85, 8.279, 0.048], [4.42, 10.366, 8.4], [7.725, 2.133, 3.156]], "O": [[4.843, 8.136, 3.491], [0.094, 10.146, 1.771], [1.923, 4.827, 6.856], [5.54, 5.804, 2.71], [8.078, 1.716, 9.167], [2.732, 3.371, 10.577], [8.137, 0.254, 3.556], [9.904, 6.149, 7.928], [5.482, 0.831, 7.072], [6.167, 8.478, 1.158], [0.965, 7.753, 1.872], [8.479, 9.155, 1.812], [1.803, 2.251, 6.29], [7.401, 3.854, 10.582], [3.868, 1.309, 4.848], [0.352, 5.193, 2.531], [9.551, 4.972, 0.23], [7.474, 10.195, 10.073], [7.331, 1.819, 5.425], [7.97, 1.711, 1.165], [5.654, 8.903, 7.837], [2.903, 7.547, 6.291], [8.376, 4.18, 2.327], [4.872, 0.174, 10.218], [9.88, 8.132, 3.587], [3.075, 1.171, 8.1], [0.073, 0.753, 4.772], [9.21, 5.742, 4.541], [5.401, 6.195, 5.303], [0.505, 8.326, 7.267], [2.615, 3.892, 2.434], [10.353, 3.473, 9.057], [2.676, 1.401, 2.625], [10.247, 3.469, 6.522], [6.755, 6.914, 9.414], [4.885, 6.24, 7.93], [9.077, 8.608, 8.686], [3.691, 3.849, 5.064], [6.239, 10.036, 5.03], [3.285, 6.776, 1.244], [0.907, 4.008, 4.514], [5.308, 2.748, 9.478], [1.962, 0.875, 0.358], [2.833, 9.066, 8.415], [9.772, 7.682, 0.614], [10.51, 0.793, 7.547], [4.726, 2.428, 1.149], [6.031, 3.028, 3.442], [7.313, 7.562, 3.973], [5.572, 0.234, 2.296], [10.203, 0.68, 10.274], [2.51, 6.119, 3.991], [1.503, 6.509, 9.95], [2.038, 10.242, 6.369], [4.942, 4.934, 10.574], [0.184, 2.754, 1.223], [9.312, 2.851, 4.164], [8.144, 0.06, 6.846], [4.824, 3.976, 7.28], [3.158, 9.278, 1.321], [1.01, 9.407, 10.172], [8.969, 7.857, 6.093], [7.427, 6.327, 0.976], [4.472, 7.868, 9.933], [7.785, 4.346, 7.794], [2.101, 9.412, 3.868]], "Si": [[10.131, 8.668, 2.034], [0.642, 10.662, 0.325], [1.727, 4.863, 3.377], [4.315, 3.411, 10.649], [5.78, 6.843, 3.918], [8.063, 4.881, 0.899], [1.053, 3.735, 6.124], [5.458, 7.551, 8.666], [2.04, 8.678, 6.996], [9.783, 7.669, 7.508], [6.745, 0.405, 6.012], [8.885, 7.297, 4.571]]}}, "structure_relaxed_by_dft": {"cubic_cell_side_angstrom": 10.756, "positions_angstrom": {"Al": [[9.519, 4.456, 7.893], [1.883, 2.562, 1.182], [1.455, 0.854, 7.393], [9.73, 4.424, 3.536]], "Hf": [[2.846, 7.873, 2.941], [6.829, 9.62, 3.08], [3.986, 2.347, 6.598], [1.975, 0.456, 4.401], [5.278, 6.67, 0.93], [0.336, 6.158, 0.668], [2.507, 8.108, 10.429], [6.658, 1.375, 10.504], [9.538, 2.705, 10.608], [3.906, 0.291, 1.269], [4.183, 2.801, 3.419], [9.396, 1.543, 5.772], [3.753, 5.656, 6.255], [6.153, 4.615, 8.722], [8.973, 10.685, 8.707], [7.86, 8.278, 0.044], [4.403, 10.376, 8.397], [7.723, 2.132, 3.147]], "O": [[4.856, 8.119, 3.462], [0.101, 10.148, 1.765], [1.93, 4.798, 6.859], [5.549, 5.787, 2.707], [8.06, 1.714, 9.166], [2.717, 3.387, 10.585], [8.161, 0.251, 3.596], [9.902, 6.139, 7.913], [5.464, 0.832, 7.073], [6.17, 8.486, 1.154], [0.974, 7.755, 1.873], [8.48, 9.159, 1.812], [1.801, 2.234, 6.26], [7.397, 3.857, 10.58], [3.901, 1.316, 4.85], [0.358, 5.196, 2.533], [9.553, 4.989, 0.224], [7.468, 10.193, 10.073], [7.298, 1.817, 5.417], [7.962, 1.705, 1.163], [5.653, 8.914, 7.848], [2.894, 7.543, 6.277], [8.403, 4.164, 2.312], [4.852, 0.181, 10.215], [9.883, 8.128, 3.586], [3.056, 1.174, 8.094], [0.092, 0.744, 4.764], [9.216, 5.731, 4.536], [5.395, 6.202, 5.306], [0.501, 8.333, 7.273], [2.611, 3.888, 2.439], [10.338, 3.46, 9.06], [2.681, 1.405, 2.632], [10.236, 3.442, 6.522], [6.749, 6.907, 9.422], [4.874, 6.244, 7.931], [9.066, 8.602, 8.689], [3.685, 3.854, 5.056], [6.209, 10.026, 5.016], [3.279, 6.767, 1.25], [0.889, 4.013, 4.514], [5.297, 2.75, 9.472], [1.966, 0.884, 0.365], [2.839, 9.049, 8.417], [9.776, 7.681, 0.619], [10.49, 0.785, 7.531], [4.707, 2.429, 1.15], [6.044, 3.057, 3.431], [7.321, 7.557, 3.971], [5.595, 0.253, 2.284], [10.188, 0.686, 10.271], [2.514, 6.119, 3.997], [1.504, 6.514, 9.942], [2.048, 10.236, 6.369], [4.943, 4.936, 10.575], [0.177, 2.747, 1.245], [9.309, 2.835, 4.169], [8.111, 0.048, 6.846], [4.831, 3.981, 7.269], [3.166, 9.268, 1.31], [1.012, 9.419, 10.152], [8.97, 7.863, 6.088], [7.432, 6.336, 0.985], [4.475, 7.856, 9.941], [7.783, 4.352, 7.798], [2.138, 9.429, 3.855]], "Si": [[10.134, 8.668, 2.034], [0.64, 10.67, 0.318], [1.729, 4.861, 3.384], [4.305, 3.418, 10.643], [5.791, 6.829, 3.915], [8.066, 4.888, 0.896], [1.042, 3.718, 6.122], [5.454, 7.554, 8.665], [2.038, 8.673, 6.994], [9.779, 7.667, 7.508], [6.713, 0.402, 6.007], [8.892, 7.289, 4.57]]}}, "run_times": ["melt and quench on the learned potential PET-MAD-S 1.6 (with VASP's single points, to correct its pressure), 6 runs (98 to 101 atoms): 7,375 to 7,866 s each on 4 vCPUs (AMD EPYC).", "r²SCAN+rVV10 relaxation in VASP, 6 runs (98 to 101 atoms): 298 to 510 s each on 16 vCPUs (AMD EPYC).", "r²SCAN response to a field in VASP, 4 runs (100 to 101 atoms): 689 to 1,424 s each on 16 vCPUs (AMD EPYC, Intel Xeon).", "r²SCAN+rVV10 force constants in VASP, 4 runs (100 to 101 atoms): 426 to 854 s each on 16 vCPUs (AMD EPYC, Intel Xeon).", "r²SCAN+rVV10 elastic constants in VASP, 6 runs (98 to 101 atoms): 769 to 1,124 s each on 16 vCPUs (AMD EPYC, Intel Xeon).", "HSE06 levels in VASP, 4 runs (100 to 101 atoms): 171 to 276 s each on 16 vCPUs (AMD EPYC).", "r²SCAN optical spectrum in VASP, 4 runs (100 to 101 atoms): 449 to 787 s each on 16 vCPUs (AMD EPYC).", "r²SCAN response to a field in VASP (again, by damped steps, as the Born charges had missed their sum rule) (100 atoms): 2,669 s on 16 vCPUs (AMD EPYC)."]}